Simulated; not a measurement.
{"formula": "Ca4MgZn3", "space_group": "R-3m", "property": "plasma frequency and Fermi velocity", "method": {"name": "r²SCAN", "program": "The DFT code and BoltzTraP2 26.3.1", "known_error": "In our tests on 28 metals, its plasma frequencies missed the measured ones by 13% in the median and were mostly too high, most of all in the magnets Fe and FeSn, at 1.7 and 2.6 times the measured."}, "notes": ["BoltzTraP2 interpolated the bands from 728 irreducible k-points. The sums over the Fermi surface are at 300 K, without spin–orbit coupling. The plasma frequency is Drude's, unscreened. All electrons are taken to have one mean free path λ, which isn't calculated. Correlations that make electrons heavier are left out."], "structure": {"cell": {"a": 5.27, "c": 25.883}, "sites": [["Ca", "6c", 0, 0, 0.1302], ["Ca", "6c", 0, 0, 0.3809], ["Mg", "3a", 0, 0, 0], ["Zn", "3b", 0, 0, 0.5], ["Zn", "6c", 0, 0, 0.2557]], "relaxed_in": "r²SCAN", "starting_structure": "a calculated one from the Alexandria database"}, "values": {"plasma_frequency_eV": 5.27, "rms_fermi_velocity_1e5_m_per_s": 6.56, "resistivity_times_mean_free_path_1e-16_ohm_m2": 12.4, "lowest_plasma_frequency_eV": 5.15, "highest_plasma_frequency_eV": 5.33, "resistivity_times_mean_free_path_along_best_axis_1e-16_ohm_m2": 12.2, "resistivity_times_mean_free_path_along_worst_axis_1e-16_ohm_m2": 13.1}, "ground_state": {"method": "r²SCAN", "program": "dft", "energy_above_hull_meV_per_atom": 37, "magnetic_order": "none"}, "notes_on_the_results": {"notes": ["The plasma frequency is 5.33 eV in the ab plane and 5.15 along c, with a root mean square of 5.27. On their own k-mesh, these sums have 0.64 states per eV and atom at the Fermi level.", "The resistivity times λ is 12.2 × 10⁻¹⁶ Ω m² in the ab plane and 13.1 along c, with a harmonic mean of 12.4."]}, "run_times": {"this_property": ["r²SCAN single point with band energies (8 atoms, 256 k-points, bands at 48 k-points): 16 s on 4 vCPUs (AMD EPYC).", "r²SCAN single point with band energies, 6 runs (8 atoms, 256 k-points): from 8 s (bands at 290 k-points) to 15 s (bands at 728 k-points) on 16 vCPUs (AMD EPYC), summing to 63 s.", "BoltzTraP2, band interpolation and Boltzmann transport, 4 runs (8 atoms, 6 bands): from 6 s (48 irreducible k-points) to 9 s (728 irreducible k-points) on 4 vCPUs (AMD EPYC), summing to 30 s.", "Together these used 20 vCPU-minutes."]}}